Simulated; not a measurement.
{"formula": "FeCr2O4", "space_group": "Fd-3m", "property": "relaxed structure and ground state", "method": {"name": "HSEsol", "program": "dft", "in_general": "The crystal is relaxed with density functional theory in a plane-wave PAW code, using HSEsol, a hybrid of PBEsol with a quarter of exact exchange at short range, with spin. DFT starts from a learned potential's guess (PET-MAD or PET-OMat) where that lies near the starting structure, and from the starting structure too where the guess goes far. A few collinear magnetic orders are tried wherever a moment survives, and the relaxation keeps the starting symmetry unless such an order lowers it. All this is at 0 K, for perfectly ordered crystals, without zero-point energy, spin–orbit coupling, a Hubbard U or long-range dispersion forces. Here r²SCAN relaxes each crystal first and searches its magnetic orders. HSEsol then relaxes it again on a coarser k-mesh, and its energy is corrected to the usual mesh by the change that r²SCAN shows between the two. In HSE06, where we tested it, that leaves an error of about 2 meV per atom in an insulator, and up to 20 in a metal. Where both functionals give a crystal no moments and a gap of over 0.15 eV, and r²SCAN shows that the coarser mesh displaces its structure, that is corrected in the same way.", "caveats": ["HSEsol keeps HSE06's screening length, which HSE06's authors chose partly by its agreement with 13 solids' measured band gaps, and this crystal may have been among them."]}, "structure": {"origin_choice": 2, "cell": {"a": 8.293}, "sites": [["Fe", "8a", 0.125, 0.125, 0.125], ["Cr", "16d", 0.5, 0.5, 0.5], ["O", "32e", 0.2626, 0.2626, 0.2626]], "relaxed_in": "HSEsol", "starting_structure": "a measured one from the Crystallography Open Database", "before_relaxation": {"space_group": "Fd-3m", "origin_choice": 2, "cell": {"a": 8.376}, "sites": [["Fe", "8a", 0.125, 0.125, 0.125], ["Cr", "16d", 0.5, 0.5, 0.5], ["O", "32e", 0.2627, 0.2627, 0.2627]]}}, "values": {"volume_Å3_per_atom": 10.18, "density_g_per_cm3": 5.21, "formation_energy_eV_per_atom": -2.242, "band_gap_eV": 2.96, "least_direct_gap_eV": 2.98, "magnetic_order": "antiferromagnetic", "net_spin_moment_μB_per_formula_unit": 0.0, "largest_atomic_spin_moment_μB": 3.3}, "measured": ["Measured at an unlisted temperature: a = 8.376 Å (Lenaz et al., Physics and Chemistry of Minerals, 2004; COD 9007325). The relaxed volume is 2.9% smaller. In the measured cell, the relaxed fractional coordinates put every atom within 0.01 Å of its measured place."], "notes_on_the_results": {"notes": ["Relaxed FeCr₂O₄: space group Fd-3m, 14 atoms in the primitive cell, 10.18 Å³ per atom, 5.21 g/cm³", "Neighbours: Fe has 4 O at 1.98 Å [FeO₄ tetrahedron]. Cr has 6 O at 1.97 Å [CrO₆ octahedron, angles 84 to 96°]. O has 3 Cr at 1.97 Å and 1 Fe at 1.98 Å. The shortest Cr–Cr distance is 2.93 Å, Fe–Cr 3.44 Å and Fe–Fe 3.59 Å.", "Formation energy: −2.242 eV per atom, from ferromagnetic bcc Fe (space group Im-3m), antiferromagnetic bcc Cr (space group Im-3m) and O₂ molecules.", "Magnetism: undecided, since the states that were compared may fill their orbitals differently. The results here are for the one that ends lowest, which is antiferromagnetic, with no net moment. That doubt is from r²SCAN's search. Spins are opposed in 7/12 of the Cr–Cr pairs at 2.93 Å and in 5/8 of the Cr–Fe pairs at 3.44 Å. The moments within atomic spheres, whose radii are about 0.4 of each atom's shortest bond and so grow with it, are Fe ±3.29, Cr ±2.43, O ±0.04 μB. r²SCAN searched the magnetic orders from 21 collinear starts, and its best with opposed spins was then relaxed in HSEsol, as were parallel spins. In HSEsol it lies 47 meV per Fe or Cr atom below them.", "This state strains the crystal by up to 0.8% and shifts atoms by up to 0.03 Å, which is averaged out in the structure above.", "r²SCAN had relaxed the crystal to 10.40 Å³ per atom.", "Band gap (HSEsol): 2.96 eV, indirect. The least direct gap is 2.98 eV. That is in the zone of the magnetic cell, which is twice as large as the crystal's primitive cell and folds its bands. On this structure r²SCAN's gap is 0.67 eV, and its least direct gap is 0.70 eV."]}, "run_times": {"this_calculation": ["r²SCAN single point, 23 runs: from 4 s (14 atoms, 5×5×5 k-mesh, light settings) to 82 s (14 atoms, 5×5×5 k-mesh, spin-polarised, light settings) on 4 vCPUs, summing to 13 min.", "r²SCAN single point, 10 runs (28 atoms, spin-polarised): from 16 s (64 k-points, light settings) to 5.4 min (168 k-points) on 16 vCPUs, summing to 13 min.", "r²SCAN relaxation, 7 runs (spin-polarised): from 28 s (14 atoms, 245 k-points, 2 steps) to 13 min (28 atoms, 160 k-points, 14 steps) on 16 vCPUs, summing to 35 min.", "HSEsol single point, 4 runs (spin-polarised): from 86 s (14 atoms, 4×4×4 k-mesh) to 32 min (28 atoms, 32 k-points) on 16 vCPUs, summing to 47 min.", "PBEsol+U single point, 4 runs (spin-polarised): from 7 s (14 atoms, 16 k-points) to 67 s (28 atoms, 15 k-points) on 4 vCPUs (Intel Xeon), summing to 2.3 min.", "PBEsol+U search for the lowest filling of the orbitals, 2 runs (spin-polarised, light settings): 63 s (14 atoms, 16 k-points) and 4.5 min (28 atoms, 15 k-points) on 4 vCPUs (Intel Xeon).", "HSEsol relaxation, 2 runs (spin-polarised): 6.3 min (14 atoms, 4×4×4 k-mesh, 5 steps) and 3.2 h (28 atoms, 32 k-points, 8 steps) on 16 vCPUs.", "r²SCAN single point with band energies, 2 runs (28 atoms, 168 k-points, spin-polarised): 3.1 min (bands at 45 k-points) and 5.3 min (bands at 276 k-points) on 16 vCPUs (AMD EPYC).", "HSEsol single point with band energies (28 atoms, 24 k-points, bands at 5 k-points, spin-polarised): 14 min on 16 vCPUs (AMD EPYC).", "Together these used 86 vCPU-hours."]}}